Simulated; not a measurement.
{"step": "CH3N(C)CH2CN(CH)CH3* → CH3N(C)CH2CNCH3* + CH*", "face": "Ni(111)", "about": "Part of a network of reactions for the thermal atomic layer deposition of Ni on itself. The slab was cut from the crystal at rev-vdW-DF2's lattice (a = 3.497 Å), and is 6.1 Å thick, with its lowest 50% of atoms held. It's a magnet in rev-vdW-DF2, with up to 0.7 μB on an atom, and the learned potentials that proposed its structures take no spin. In rev-vdW-DF2's tests of this slab with Cl, CO and an adatom, a finer k-mesh than the energies' moved an energy of adsorption by up to 0.01 eV (0.8%), a wider cell (where the site was the same) by 0.007 eV (0.4%), and more held layers by 0.01 eV (0.6%), where the percentages are of those energies' mean size. r²SCAN+rVV10 makes the clean slab a stronger magnet than rev-vdW-DF2 does (0.81 μB an atom against 0.65), and can stand apart on it: counted from CH₄ and H₂, it puts a C atom 0.48 eV higher, against at most 0.13 on the pure metals without spin.", "method": "Plane-wave PAW DFT in our DFT code. rev-vdW-DF2 made the structures and vibrations, from starts that learned potentials proposed, and r²SCAN+rVV10, optB88-vdW and RPBE are single points on those structures. optB88-vdW is close kin to rev-vdW-DF2, so their agreement shows little, and RPBE has no dispersion, so it binds large fragments too weakly. A star marks what is adsorbed. Each fragment is alone in its cell on a clean face, where a film that grows is crowded and rough. Energies are electronic, with no zero-point energy unless they say so. The slab is Ni64, with its lowest 32 atoms held, in a cell of 0.85 nm² by 22.5 Å, with a dipole correction. Its k-mesh is 2×2 shifted for structures and 3×3 shifted for energies, which are extrapolated from a Gaussian smearing of 0.2 eV. Each energy had a search for lower electronic states. rev-vdW-DF2's also tested for a magnet, and the other methods have spin only where it found one. Wavenumbers are with the slab held still, so by the reduced mass the stretch of a bond to one of its atoms is too low, by up to about half where that atom is much the lighter. Reactants and products are each at their lowest found, and apart, from runs that aren't among those timed here. Atoms count as bonded within 1.22 times the sum of their covalent radii plus 0.1 Å, and hollows of different stacking aren't told apart.", "search": "The learned potential PET-MAD began 18 scans and 40 guesses with the bonds half made, and refined the lowest, which it also tried at 24 other places. Another learned potential climbed from 32 copies of the lowest tops. DFT tried 2 of the lowest paths, and a lower one may exist. Moves between sites and conformers are taken to be faster than the step. One calculator jumped between all these structures, which is the likely cause of any warning on its trajectory's energy.", "known_errors": ["Against 15 barriers of small molecules on Ru, Rh, Ir and NiAl, derived from measurements (three are those of functionals that match molecular beams, one of them RPBE), the mean absolute error was 0.41 eV (46% of the mean size) in rev-vdW-DF2, 0.50 (55%) in r²SCAN+rVV10, 0.35 (39%) in optB88-vdW and 0.16 (18%) in RPBE. On average rev-vdW-DF2 put the 7 from the gas 0.56 eV (77%) too low, the 5 splittings on the surface 0.29 eV (31%) too low and the 3 recombinations 0.28 eV (22%) too high. In rev-vdW-DF2, 29 differences between them of over 0.2 eV (0.87 on average) were 58% off, and 86% had the right sign. So rev-vdW-DF2 missed our pass mark (0.2 eV and 25%, with differences under 50% off and 85% right in sign). RPBE met it. Trends between faces are barely tested. No measured case had a halogen, a precursor or a large ligand, or was on Mo or a silicide.", "A random 162 steps were searched again on PET-MAD alone, about three times as hard and from another seed. In rev-vdW-DF2 its top was over 0.1 eV lower (about 14% of a typical barrier) in 24, and that much higher in 11. Only 10 of the lower ones were converged saddles that lead to the products, and those were at most 0.5 eV lower.", "As a test of the program alone, VASP made r²SCAN+rVV10 single points on the same structures for 1099 steps of smaller fragments without spin. Its barriers differed from our DFT code's by a mean 0.004 eV (0.6% of their mean size), and by at most 0.03."], "outcome": "The top is a saddle that was converged on DFT's forces, with a negative curvature along its mode. DFT relaxations from its two sides gave the structures before and after it. Those could stop at 0.05 eV/Å, so either may be a shelf and no true minimum.", "top_above_the_reactants_eV": {"rev-vdW-DF2": 0.45, "r²SCAN+rVV10": 0.55, "optB88-vdW": 0.42, "RPBE": 0.48, "range": "0.13 eV, 27% of their mean size (0.13 eV without RPBE)"}, "reaction_energy_eV": {"rev-vdW-DF2": -0.81, "r²SCAN+rVV10": -0.81, "optB88-vdW": -0.84, "RPBE": -0.88, "range": "0.07 eV, 8% of their mean size (0.03 eV without RPBE)", "signs": "agree"}, "rates": {"about": "By transition-state theory, at kT/h over the highest in free energy of the top and the two sides, with no tunnelling, diffusion or count of equivalent paths. Where two fragments meet, a constant is per site, and is to be multiplied by both coverages. The adsorbate's atoms vibrate harmonically on a rigid slab, with imaginary modes and those under 50 cm⁻¹ raised to that, which understates the entropy of what is loosely bound.", "°C": [200, 300, 400], "forward": {"rev-vdW-DF2_zero_point_change_to_the_top_eV": -0.05, "rev-vdW-DF2_prefactor_over_the_top_at_300_°C_per_s": "2.9e+12", "log10_rate_constant_per_s": {"rev-vdW-DF2": [8.1, 8.9, 9.5], "r²SCAN+rVV10": [7.1, 8.1, 8.7], "optB88-vdW": [8.4, 9.1, 9.7], "RPBE": [7.8, 8.6, 9.2], "range": [1.3, 1.0, 1.0], "range_without_RPBE": [1.3, 1.0, 1.0]}}, "backward": {"rev-vdW-DF2_zero_point_change_to_the_top_eV": 0.0, "rev-vdW-DF2_prefactor_over_the_top_at_300_°C_per_s": "1.7e+12", "log10_rate_constant_per_s": {"rev-vdW-DF2": [-1.1, 1.2, 2.9], "r²SCAN+rVV10": [-2.1, 0.4, 2.1], "optB88-vdW": [-1.2, 1.1, 2.8], "RPBE": [-2.2, 0.3, 2.1], "range": [1.1, 0.9, 0.8], "range_without_RPBE": [1.0, 0.8, 0.8]}}}, "in_rev-vdW-DF2": {"apart": {"CH3N(C)CH2CN(CH)CH3*": "C to 3 Ni (×2); C to 2 Ni; N to 1 Ni", "CH*": "C to 3 Ni", "CH3N(C)CH2CNCH3*": "C to 3 Ni; C to 2 Ni; N to 2 Ni"}, "along_the_path": {"before": {"eV_against_the_top_on_the_structures_mesh": -0.46, "parting_N11–C12_Å": 1.41, "bonded": "C to 3 Ni (×2); C to 2 Ni; N to 1 Ni"}, "top": {"eV_against_the_top_on_the_structures_mesh": 0.0, "parting_N11–C12_Å": 1.85, "bonded": "C to 3 Ni (×2); C to 2 Ni; N to 1 Ni"}, "after": {"eV_against_the_top_on_the_structures_mesh": -0.54, "parting_N11–C12_Å": 2.62, "bonded": "C to 3 Ni (×2); C to 2 Ni; N to 1 Ni"}}, "at_the_top": {"bonds_to_the_slab_Å": {"C1–Ni(s)": [1.86, 1.86, 1.88], "C10–Ni(s)": [1.93, 2.05], "N11–Ni(s)": [1.94], "C12–Ni(s)": [1.83, 1.92, 1.94]}, "own_bonds_Å": {"C1–N2": 1.36, "N2–C3": 1.46, "N2–C7": 1.48, "C7–C10": 1.53, "C10–N11": 1.36, "N11–C12": 1.85, "N11–C14": 1.46}, "bader_charge_e": -0.84, "bader_charges_e": {"C1": 0.07, "N2": -1.06, "C3": 0.34, "C7": 0.32, "C10": 0.23, "N11": -0.98, "C12": -0.33, "C14": 0.32}, "work_function_eV": {"clean": 5.33, "with_it": 3.6}, "d_band_centre_of_the_bonded_atoms_when_clean_eV": -1.46, "moment_of_the_cell_μB": {"clean": 41.45, "with_it": 37.4}, "largest_move_of_a_slab_atom_Å": 0.17, "wavenumbers_cm-1": "403i 77 119 147 152 175 184 251 260 285 295 332 356 412 425 432 490 545 599 615 684 810 874 969 994 1008 1049 1073 1085 1119 1144 1178 1215 1274 1350 1385 1400 1417 1424 1426 1433 1461 2851 2895 2910 2940 2972 2973 2979 3022 3036", "structure_Å": "C1 0.00 0.00 1.24; N2 -0.23 0.33 2.53; C3 -0.52 -0.69 3.53; H4 0.03 -1.60 3.27; H5 -1.60 -0.92 3.55; H6 -0.21 -0.34 4.53; C7 -0.86 1.66 2.70; H8 -0.68 2.02 3.73; H9 -1.95 1.55 2.56; C10 -0.31 2.62 1.64; N11 0.85 3.27 1.94; C12 1.18 4.97 1.29; H13 1.33 5.37 2.31; C14 1.73 2.90 3.05; H15 1.98 1.82 3.00; H16 2.66 3.48 2.95; H17 1.25 3.13 4.02; Ni(s) -1.20 -0.81 0.05; Ni(s) 0.04 1.40 0.03; Ni(s) 1.27 -0.79 0.14; Ni(s) -1.24 3.45 0.16; Ni(s) 1.40 3.47 0.09; Ni(s) 0.01 5.64 0.05; Ni(s) 2.53 5.63 0.10"}}, "run_times": ["a search for a fragment's poses with the learned potential PET-MAD (81 atoms): 1,107 s on 16 vCPUs (Intel Xeon).", "a search for a step's saddles with the learned potential PET-MAD (81 atoms): 1,139 s on 16 vCPUs (Intel Xeon).", "rev-vdW-DF2 search for a saddle and its ends in our DFT code, with the learned potential PET-MAD choosing the steps (81 atoms): 1,544 s on 16 vCPUs (Intel Xeon).", "rev-vdW-DF2 relaxation of a slab in our DFT code (64 atoms): 78 s on 16 vCPUs (AMD EPYC).", "rev-vdW-DF2 single point on a slab in our DFT code, with a search for lower electronic states, 3 runs (64 to 81 atoms): 145 to 168 s each on 16 vCPUs (AMD EPYC, Intel Xeon).", "r²SCAN+rVV10 single point on a slab in our DFT code, with a search for lower electronic states, 2 runs (64 to 81 atoms): 550 to 931 s each on 16 vCPUs (Intel Xeon).", "optB88-vdW single point on a slab in our DFT code, with a search for lower electronic states, 2 runs (64 to 81 atoms): 158 to 204 s each on 16 vCPUs (AMD EPYC, Intel Xeon).", "RPBE single point on a slab in our DFT code, with a search for lower electronic states, 2 runs (64 to 81 atoms): 180 to 316 s each on 16 vCPUs (Intel Xeon).", "searches for saddles and their ends with a learned potential, and not DFT (81 atoms): 23 s on one shared H100.", "rev-vdW-DF2 force constants of an adsorbate by finite differences in our DFT code, 3 runs (81 atoms): 525 to 1,021 s each on 16 vCPUs (AMD EPYC)."]}